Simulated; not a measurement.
{"material": "amorphous Ge₂₃Sb₆Se₄₇S₂₄", "nominal_atomic_percent": {"Ge": 23.0, "S": 24.0, "Sb": 6.0, "Se": 47.0}, "how_its_cells_were_made": "A learned potential (a NEP) cooled 6 melts of about 100 atoms (starting temperature 1200 K) at 0.7 K/ps, under 0.3 GPa, and another, PET-MAD, annealed them. VASP, in r²SCAN+rVV10 without spin, then relaxed each glass's atoms and volume at 0 K. The melts were cooled under a load, which was chosen to bring six trial glasses near their measured densities. So fast a quench leaves more disorder than a real glass has, and the composition may really crystallise or unmix.", "cell": "Number 6 of 6. One cell's values scatter about the glass's.", "atoms_in_the_cell": {"Ge": 23, "S": 24, "Sb": 6, "Se": 47}, "structure": {"method": "A learned potential's quench, last relaxed in r²SCAN+rVV10 by our DFT code.", "cubic_cell_side_angstrom": 14.498, "positions_angstrom": {"Ge": [[9.77, 6.85, 6.55], [4.3, 2.2, 10.37], [4.12, 8.57, 0.57], [8.09, 3.58, 6.05], [12.36, 14.14, 9.43], [12.58, 12.7, 12.44], [10.91, 10.81, 0.33], [4.65, 14.01, 11.66], [5.17, 10.16, 7.81], [6.93, 2.92, 2.73], [10.48, 7.28, 0.59], [10.76, 8.88, 3.62], [5.28, 11.68, 14.19], [1.85, 1.61, 6.0], [10.67, 9.99, 11.47], [14.29, 0.78, 3.04], [7.13, 5.83, 0.39], [10.02, 8.09, 9.19], [2.03, 6.73, 12.92], [3.39, 8.2, 10.07], [7.9, 2.98, 9.69], [12.41, 2.2, 0.44], [3.26, 8.04, 6.2]], "S": [[4.67, 0.83, 1.35], [3.95, 1.86, 6.62], [6.4, 4.94, 6.34], [10.86, 6.84, 2.72], [6.17, 11.98, 1.71], [8.42, 2.1, 7.71], [5.33, 9.3, 9.87], [7.95, 1.99, 4.49], [4.9, 3.68, 3.2], [11.9, 2.17, 12.75], [8.33, 6.96, 8.26], [14.37, 13.97, 12.29], [10.98, 13.61, 11.12], [5.48, 9.54, 13.58], [11.96, 12.96, 7.57], [4.19, 1.54, 12.5], [3.04, 12.46, 11.83], [5.42, 8.52, 6.33], [7.89, 1.37, 11.22], [11.13, 2.04, 3.66], [12.19, 12.63, 0.16], [2.27, 10.04, 5.78], [13.09, 2.64, 3.66], [2.02, 8.48, 14.3]], "Sb": [[4.24, 13.22, 2.64], [0.15, 7.4, 2.18], [8.79, 3.08, 12.8], [12.93, 0.23, 6.13], [5.69, 5.87, 4.05], [3.25, 4.13, 7.5]], "Se": [[0.85, 14.22, 6.99], [3.14, 6.18, 4.74], [10.69, 1.05, 1.68], [12.98, 3.86, 11.72], [12.96, 10.59, 11.51], [6.55, 4.44, 13.12], [9.27, 10.97, 13.13], [0.15, 13.78, 10.08], [13.83, 7.14, 4.69], [12.14, 8.84, 14.4], [5.52, 13.85, 4.8], [9.6, 10.42, 9.4], [2.96, 12.31, 14.04], [1.53, 9.42, 10.9], [8.99, 8.67, 5.2], [14.44, 0.99, 0.68], [9.91, 10.81, 2.48], [1.82, 5.42, 1.9], [8.3, 4.78, 2.21], [6.84, 1.12, 1.19], [1.42, 9.66, 2.81], [12.43, 4.4, 1.29], [10.7, 7.62, 11.4], [2.91, 10.93, 7.72], [2.31, 7.14, 8.19], [12.98, 9.33, 4.45], [0.36, 7.43, 11.37], [6.92, 11.73, 7.47], [6.88, 11.93, 5.15], [4.78, 0.08, 9.37], [6.54, 13.01, 12.68], [4.05, 6.57, 11.68], [11.91, 1.92, 8.79], [10.11, 4.75, 5.53], [13.84, 2.76, 9.87], [3.77, 9.55, 2.72], [11.75, 7.46, 7.69], [13.28, 13.34, 3.87], [4.85, 6.33, 1.01], [2.02, 1.31, 3.62], [5.74, 3.97, 9.69], [1.22, 4.87, 14.18], [9.5, 4.41, 10.66], [0.84, 3.68, 6.46], [2.34, 3.33, 9.86], [11.22, 5.34, 13.94], [8.28, 7.89, 14.5]]}}, "density": {"method": "The volume that VASP's r²SCAN+rVV10 gave after the learned potential's quench.", "known_error": "It was about 4% under the measured density in 32 chalcogenide glasses and films.", "g_per_cm3": 3.75}, "thermal_conductivity": {"method": "Calculated by the harmonic theory of Allen and Feldman, in r²SCAN+rVV10 without spin, by our plane-wave PAW DFT code. That relaxed the cell's atoms again at its volume, to 0.003 eV/Å, and found its force constants by perturbation theory, at 300 eV and Γ. They were interpolated to 4×4×4 wavevectors, with the long-ranged forces of the Born charges. A mode's diffusivity sums its couplings to the others by the heat flux, and we gave that sum's delta function a Gaussian's standard deviation of 0.47 meV, which is four spacings of the lower half of the modes. The modes have Bose–Einstein statistics, and the structure is frozen at every temperature. Anharmonicity, the long free paths of sound waves, any electrons' heat and a film's interfaces are left out.", "known_error": "It usually reads low, and it failed its check on changes. For about 35 chalcogenide glasses and films at room temperature, it gave a median of about 0.75 of the measured value, and 0.6 to 1.15 for eight in ten. Most bulk selenides read about 0.7, as did Ge₂Sb₂Te₅, the best-measured film, while one laboratory's films and two Te-rich glasses mostly read high. It followed the changes among bulk Ge–Ga–Se glasses, but among like tellurides it did worse than assuming none. Other temperatures are unchecked, and many such glasses soften or crystallise below 600 K.", "at_300_k_w_per_m_k": 0.139, "along_x_y_and_z_at_300_k_w_per_m_k": [0.0933, 0.121, 0.203], "by_temperature_w_per_m_k": {"100 K": 0.123, "150 K": 0.131, "200 K": 0.136, "250 K": 0.138, "300 K": 0.139, "400 K": 0.14, "500 K": 0.141, "600 K": 0.142}}, "dielectric_response": {"method": "Perturbation theory in r²SCAN+rVV10 by our DFT code, on one shifted k-point, with the ions' part from the harmonic modes at Γ. One soft mode can dominate that part in a cell.", "known_error": "These weren't checked against measurements, and defect levels in a quenched cell's gap can inflate them. In 99 chalcogenide cells the electronic constant was a median 6% above that of a method in VASP, and the static one 9%.", "electronic_dielectric_constant": 5.75, "static_dielectric_constant": 8.07, "mean_born_charges_e": {"Ge": 2.42, "S": -1.26, "Sb": 2.7, "Se": -0.89}}, "run_times": ["r²SCAN+rVV10 relaxation, perturbation theory with a field and Allen–Feldman sums in our DFT code (100 atoms): 924 s on 16 vCPUs (AMD EPYC)."]}